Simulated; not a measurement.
{"formula": "C7H6O2S5", "space_group": "P2_1", "property": "band gap", "method": {"name": "HSE06, without phonons or spin–orbit coupling, but for the values that name the coupling", "program": "dft", "known_error": ""}, "notes": ["HSE06's band edges were sought on its k-mesh, at points where the ground state's bands lie at or near their edges, and where its own levels pointed to a narrower gap. So a place that symmetry doesn't fix is usually taken from those bands, and is only rough.", "Coordinates of k are in the reciprocal axes of the conventional cell."], "structure": {"cell": {"a": 9.526, "b": 5.466, "c": 9.632, "beta": 91.51}, "sites": [["C", "2a", 0.0026, 0, 0.261], ["C", "2a", 0.1771, 0.6365, 0.2282], ["C", "2a", 0.1914, 0.7014, 0.3639], ["C", "2a", 0.3787, 0.2118, 0.7702], ["C", "2a", 0.4101, 0.0321, 0.8853], ["C", "2a", 0.4245, 0.3346, 0.2556], ["C", "2a", 0.4543, 0.5259, 0.3671], ["H", "2a", 0.2938, 0.1447, 0.7008], ["H", "2a", 0.315, -0.0156, 0.9401], ["H", "2a", 0.3497, 0.3903, 0.8109], ["H", "2a", 0.4057, 0.1564, 0.3023], ["H", "2a", 0.4619, 0.9489, 0.5651], ["H", "2a", 0.4885, 0.1058, 0.9592], ["O", "2a", 0.4611, 0.8052, 0.83], ["O", "2a", 0.4972, 0.7501, 0.3099], ["S", "2a", 0.0561, 0.8073, 0.1298], ["S", "2a", 0.0906, 0.9482, 0.4173], ["S", "2a", 0.1181, 0.7134, 0.7636], ["S", "2a", 0.2638, 0.4024, 0.1438], ["S", "2a", 0.3105, 0.5683, 0.4825]], "relaxed_in": "r²SCAN+rVV10", "starting_structure": "a measured one from the Crystallography Open Database"}, "values": {"band_gap_eV": 2.84, "gap_type": "indirect", "valence_top_at": "Γ", "conduction_bottom_at": "zone-boundary point k = (0.5, 0.5, 0)", "least_direct_gap_eV": 3.02, "least_direct_gap_at": "near k = (0.26, 0.27, −0.12)", "band_gap_with_spin_orbit_eV": 2.83}, "ground_state": {"method": "r²SCAN+rVV10", "program": "dft", "energy_above_hull_meV_per_atom": 288, "band_gap_eV": 2.2, "magnetic_order": "none"}, "notes_on_the_results": {"notes": ["The gap with spin–orbit coupling is HSE06's, less the 0.01 eV that the coupling takes from the gap in r²SCAN on this structure."]}, "run_times": {"this_property": ["HSE06 single point with band energies (40 atoms, 45 k-points, bands at 9 k-points): 46 s on 32 vCPUs (AMD EPYC).", "r²SCAN single point (40 atoms, 24 k-points): 17 s on 4 vCPUs (AMD EPYC).", "r²SCAN single point (40 atoms, 80 k-points): 23 s on 16 vCPUs (AMD EPYC).", "r²SCAN single point with band energies, 3 runs (40 atoms, 24 k-points): from 14 s (bands at 15 k-points) to 28 s (bands at 72 k-points) on 16 vCPUs (AMD EPYC), summing to 62 s.", "r²SCAN+SOC single point with band energies (40 atoms, 24 k-points, with a search for the band edges over many further k-points): 1.8 min on 16 vCPUs (AMD EPYC).", "Together these used 76 vCPU-minutes.", "Of these, the runs added for a study of the band edges with spin–orbit coupling (methods run: r²SCAN, r²SCAN+SOC) used 52 vCPU-minutes.", "A calculation may also rest on runs that weren't added for it."]}}